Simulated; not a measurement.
{"material": "amorphous SiO₂/largely crystalline HfO₂ with an oxide layer of Ge, at 3.6×10¹⁴ cations/cm²", "family": "thinner and thicker dipole layers between amorphous silica and largely crystalline hafnia", "design": {"dopant": "Ge", "codopant": null, "share": 50, "cations": 4}, "added_cations_1e14_per_cm2": {"Ge": 3.63}, "method": "Learned potentials made this structure. NEP89 quenched the two films, and PET-MAD relaxed them, and then, with every mass set to 25 u, melted the middle of the stack at 5000 K, held it at 3200 K for 4.5 ps, cooled it to 1400 K in 9 ps and then to 100 K, and relaxed it. r²SCAN at 500 eV (PAW, Γ point, dipole correction) then relaxed it for up to 12 steps, towards 0.12 eV/Å. Atoms tagged 0 stayed where the potentials put them, and those tagged 2 moved as one body. The undoped stacks' and crystalline oxides' values were calculated beforehand in the DFT code, with the same PAW files. A threshold shift is the vacuum step of a blank, which is the same stack with a layer of HfO₂, less this stack's. The blank's layer has as many cations as this one. What HSE06 adds to the blank is taken from a blank with eight. No cell was tested for whether bonds still join the silica to the hafnia.", "check_against_measurements": "At this dose the method failed its check. With La, Al and Y, mean shifts from the blank were 0.165 V off, where predicting no shift gives 0.166, though the three came out in the measured order. From the stack with no layer, which wasn't the check's zero, they were 0.05 V off. The measured values were interpolated or scaled from other doses, and the other elements and quantities are unchecked at this one. No measured shift was compared for Ge.", "limits": "There is no silicon channel, gate metal or fixed charge, and the layer was put at the interface by hand. The potentials have no explicit long-range electrostatics. PET-MAD's energies favour large dipoles more than r²SCAN's do, so it probably exaggerates differences between layers. The slab's free faces can set its gap. The melt's height is fixed by an assumed volume for each oxide, which the added thickness mostly repeats.", "note": "This is one small glass. Its step scatters from glass to glass by 0.6 to 1.2 V, depending on the layer, so only the mean of many is a prediction. A state's shares are as the DFT code divides it among the atoms, and another division would give other shares.", "zero_of_the_shifts": "The blank only adds HfO₂ to HfO₂, which should shift nothing, yet its vacuum step lies 0.21 ± 0.05 V from that of the stack with no layer, for an unknown cause. So the zero of these shifts is unsure by about that much, and those from the blank were mostly more negative than the measured ones.", "threshold_shift_of_all_cells_V": {"mean": 0.013, "standard_error": 0.075, "cells": 125, "mean_from_the_stack_with_no_layer": 0.232}, "r2SCAN": {"vacuum_step_hafnia_less_silica_eV": -1.019, "slab_gap_eV": 3.598, "highest_filled_state_shares": {"O": 0.96, "Si": 0.0, "Hf": 0.04, "Ge": 0.0}, "lowest_empty_state_shares": {"O": 0.57, "Si": 0.01, "Hf": 0.24, "Ge": 0.17}, "threshold_shift_V": -0.683, "largest_force_left_eV_per_angstrom": 0.107, "dopants": {"Ge": {"effective_coordination_number": 3.94, "oxygen_bond_angstrom": 1.756, "share_of_its_oxygens_on_Si": 0.07, "share_of_its_oxygens_on_Hf": 0.79}}, "Si_O_Si_bridges": 44, "oxygens_on_one_Si": 8, "O_O_bonds": 0}, "structure_from_the_learned_potentials": {"cell_angstrom": [10.5, 10.5, 28.0], "elements": "O Si Si O O Si Si O O Si O O Si O O O O O Si O O O O O O O O O Si O O Si O O O Si Si O O O Si O O O Si O O Si O O Si Si Si O Si O O O O Si O O Si Si Si O Si Si O O O O O O Hf O Hf Hf O O O O Hf Hf O Hf O O O O O O Hf Hf O O Hf Hf O O Hf O O Hf Hf O O O O Hf Hf O O Hf O O Hf O O O O O Hf O O Hf O Hf O Hf O O O O Hf O O O Hf O O O O Hf O O Ge O Ge O O O Ge O Ge O", "tags": "011101000001011010001111010101010000000011110111101000111001010111011001112211222121221112221211221122122221111211211122121212111222221211221121111111111111", "positions_angstrom": [[0.079, 10.281, 7.74], [0.682, 3.553, 12.957], [9.069, 6.264, 11.945], [0.678, 3.559, 9.845], [1.404, 2.57, 7.537], [6.919, 3.466, 9.174], [5.028, 10.358, 7.105], [2.867, 2.865, 5.426], [10.083, 4.404, 7.76], [9.795, 4.608, 6.149], [2.537, 8.238, 8.509], [8.402, 3.083, 9.749], [1.362, 2.436, 5.915], [9.38, 9.692, 11.829], [6.483, 1.282, 12.128], [9.0, 10.304, 5.581], [8.152, 7.427, 11.315], [5.268, 10.115, 8.684], [1.043, 3.939, 8.336], [8.203, 4.44, 5.798], [8.731, 9.153, 9.314], [5.74, 7.616, 9.478], [1.851, 2.491, 13.205], [0.763, 9.008, 10.184], [4.459, 1.349, 6.801], [1.484, 0.359, 11.846], [0.972, 0.906, 5.525], [4.356, 9.067, 11.212], [0.024, 10.211, 6.103], [3.818, 1.735, 11.485], [4.045, 9.175, 6.572], [5.348, 2.294, 11.502], [6.815, 3.069, 7.581], [0.403, 8.743, 5.582], [2.076, 5.134, 7.942], [9.358, 0.05, 8.793], [3.682, 5.298, 8.164], [0.218, 3.483, 5.388], [10.279, 6.094, 5.699], [7.656, 1.917, 5.462], [5.527, 6.142, 10.127], [10.464, 6.88, 12.482], [9.364, 5.214, 10.771], [3.393, 0.514, 13.72], [0.621, 7.326, 6.322], [4.091, 5.478, 9.716], [5.818, 1.486, 14.756], [5.46, 9.143, 10.014], [6.794, 9.586, 10.869], [2.228, 7.192, 6.111], [0.24, 10.252, 11.064], [4.264, 2.882, 6.272], [7.805, 0.562, 6.326], [8.265, 0.832, 7.872], [9.698, 3.646, 10.539], [5.821, 2.574, 9.976], [6.626, 5.05, 9.577], [6.435, 10.212, 6.322], [4.238, 3.925, 7.53], [1.379, 6.343, 11.839], [4.31, 6.599, 7.41], [1.322, 6.546, 10.224], [3.308, 7.849, 7.12], [2.65, 1.267, 12.536], [1.148, 7.795, 9.195], [10.052, 0.832, 10.028], [7.058, 3.302, 6.01], [8.27, 8.959, 10.858], [1.448, 4.786, 12.236], [5.545, 3.432, 5.393], [0.199, 7.421, 7.906], [9.982, 2.969, 11.991], [2.648, 7.083, 12.476], [4.67, 7.276, 18.926], [4.161, 3.797, 21.086], [0.28, 3.8, 22.56], [6.487, 7.732, 15.692], [4.269, 8.024, 12.928], [5.577, 5.552, 20.603], [3.047, 5.547, 20.798], [2.721, 0.296, 22.609], [9.442, 7.589, 18.836], [6.825, 2.046, 22.186], [0.053, 5.954, 18.098], [8.298, 5.547, 20.798], [6.826, 9.045, 22.187], [8.209, 8.17, 14.897], [3.509, 2.975, 16.33], [1.401, 1.898, 17.958], [7.97, 7.295, 22.61], [5.53, 3.8, 22.558], [5.574, 2.05, 20.601], [3.298, 1.534, 18.037], [1.576, 9.044, 22.188], [9.878, 9.578, 16.651], [9.69, 3.995, 18.959], [1.576, 5.546, 22.189], [4.163, 7.297, 21.088], [7.325, 9.246, 17.893], [3.262, 8.599, 14.682], [1.576, 2.046, 22.186], [0.28, 0.3, 22.56], [5.418, 3.651, 12.384], [9.413, 3.797, 21.086], [9.412, 7.298, 21.087], [0.279, 7.301, 22.562], [0.325, 2.051, 20.603], [0.402, 9.32, 14.37], [1.147, 7.41, 17.082], [5.61, 2.971, 16.245], [6.268, 5.157, 13.263], [3.048, 9.046, 20.798], [6.851, 6.633, 17.257], [8.908, 4.06, 15.501], [7.971, 0.296, 22.609], [6.561, 3.746, 17.759], [4.34, 10.458, 15.355], [5.467, 6.732, 14.274], [2.721, 7.294, 22.611], [3.047, 2.048, 20.797], [5.795, 9.47, 13.96], [8.298, 9.047, 20.798], [1.63, 8.859, 15.884], [2.722, 3.796, 22.612], [9.387, 0.269, 18.942], [9.412, 0.298, 21.085], [4.103, 0.003, 19.017], [5.81, 5.486, 18.407], [9.161, 2.489, 16.59], [4.161, 0.298, 21.086], [5.529, 0.301, 22.559], [0.327, 5.551, 20.604], [8.298, 2.048, 20.796], [5.529, 7.3, 22.562], [5.425, 9.06, 18.529], [0.326, 9.05, 20.602], [5.113, 8.9, 16.519], [9.377, 5.538, 16.613], [6.826, 5.546, 22.188], [5.576, 9.05, 20.604], [5.069, 1.153, 17.002], [3.885, 3.593, 18.823], [7.972, 3.796, 22.611], [10.053, 2.162, 18.344], [6.856, 4.091, 14.957], [10.46, 3.963, 14.326], [9.284, 9.524, 14.926], [8.195, 5.519, 13.098], [3.152, 4.38, 17.373], [2.695, 10.449, 16.599], [5.474, 6.402, 11.758], [4.523, 5.31, 16.826], [6.73, 0.484, 13.639], [8.37, 0.389, 14.259], [9.038, 9.199, 18.2], [1.547, 4.784, 17.557]]}, "structure_after_r2SCAN": {"cell_angstrom": [10.5, 10.5, 28.0], "elements": "O Si Si O O Si Si O O Si O O Si O O O O O Si O O O O O O O O O Si O O Si O O O Si Si O O O Si O O O Si O O Si O O Si Si Si O Si O O O O Si O O Si Si Si O Si Si O O O O O O Hf O Hf Hf O O O O Hf Hf O Hf O O O O O O Hf Hf O O Hf Hf O O Hf O O Hf Hf O O O O Hf Hf O O Hf O O Hf O O O O O Hf O O Hf O Hf O Hf O O O O Hf O O O Hf O O O O Hf O O Ge O Ge O O O Ge O Ge O", "tags": "011101000001011010001111010101010000000011110111101000111001010111011001112211222121221112221211221122122221111211211122121212111222221211221121111111111111", "positions_angstrom": [[0.079, 10.281, 7.74], [0.67, 3.582, 12.976], [9.06, 6.272, 12.004], [0.653, 3.571, 9.843], [1.404, 2.57, 7.537], [6.912, 3.519, 9.159], [5.028, 10.358, 7.105], [2.867, 2.865, 5.426], [10.083, 4.404, 7.76], [9.795, 4.608, 6.149], [2.537, 8.238, 8.509], [8.373, 3.108, 9.77], [1.362, 2.436, 5.915], [9.374, 9.714, 11.824], [6.265, 1.34, 12.072], [9.0, 10.304, 5.581], [8.172, 7.446, 11.357], [5.268, 10.115, 8.684], [1.043, 3.939, 8.336], [8.203, 4.44, 5.798], [8.718, 9.158, 9.324], [5.742, 7.659, 9.44], [1.795, 2.476, 13.276], [0.752, 9.017, 10.177], [4.459, 1.349, 6.801], [1.464, 0.409, 11.79], [0.972, 0.906, 5.525], [4.318, 9.133, 11.179], [0.024, 10.211, 6.103], [3.671, 1.967, 11.376], [4.045, 9.175, 6.572], [5.225, 2.445, 11.454], [6.815, 3.069, 7.581], [0.403, 8.743, 5.582], [2.076, 5.134, 7.942], [9.358, 0.05, 8.793], [3.682, 5.298, 8.164], [0.218, 3.483, 5.388], [10.279, 6.094, 5.699], [7.656, 1.917, 5.462], [5.541, 6.184, 10.083], [10.477, 6.844, 12.527], [9.326, 5.212, 10.834], [3.469, 0.527, 13.496], [0.621, 7.326, 6.322], [4.101, 5.496, 9.709], [5.713, 1.623, 14.758], [5.45, 9.166, 10.019], [6.78, 9.589, 10.898], [2.228, 7.192, 6.111], [0.223, 10.267, 11.047], [4.264, 2.882, 6.272], [7.805, 0.562, 6.326], [8.265, 0.832, 7.872], [9.682, 3.655, 10.555], [5.762, 2.695, 9.95], [6.646, 5.117, 9.498], [6.435, 10.212, 6.322], [4.238, 3.925, 7.53], [1.385, 6.33, 11.842], [4.31, 6.599, 7.41], [1.292, 6.552, 10.228], [3.308, 7.849, 7.12], [2.605, 1.352, 12.451], [1.145, 7.8, 9.196], [10.036, 0.848, 10.018], [7.058, 3.302, 6.01], [8.258, 8.972, 10.871], [1.479, 4.766, 12.212], [5.545, 3.432, 5.393], [0.199, 7.421, 7.906], [9.978, 2.979, 12.004], [2.652, 7.088, 12.453], [4.387, 7.582, 18.786], [3.79, 4.066, 20.942], [-0.092, 4.068, 22.417], [6.344, 7.99, 15.687], [4.149, 8.201, 12.958], [5.205, 5.821, 20.459], [2.675, 5.816, 20.654], [2.349, 0.564, 22.465], [9.133, 7.835, 18.688], [6.453, 2.315, 22.043], [-0.226, 6.17, 17.991], [7.927, 5.816, 20.654], [6.454, 9.314, 22.043], [8.084, 8.304, 14.835], [3.309, 3.163, 16.211], [1.059, 2.129, 17.801], [7.599, 7.564, 22.466], [5.158, 4.069, 22.414], [5.202, 2.318, 20.457], [2.958, 1.772, 17.874], [1.204, 9.313, 22.044], [9.679, 9.824, 16.534], [9.371, 4.248, 18.812], [1.204, 5.814, 22.045], [3.791, 7.566, 20.944], [7.05, 9.401, 17.581], [3.054, 8.76, 14.611], [1.204, 2.315, 22.042], [-0.092, 0.568, 22.416], [5.358, 3.774, 12.371], [9.041, 4.066, 20.942], [9.04, 7.567, 20.943], [-0.093, 7.57, 22.419], [-0.047, 2.319, 20.459], [0.255, 9.444, 14.273], [0.926, 7.636, 17.041], [5.437, 3.148, 16.231], [6.153, 5.318, 13.254], [2.676, 9.315, 20.654], [6.622, 6.769, 17.165], [8.76, 4.324, 15.288], [7.599, 0.564, 22.465], [6.22, 3.951, 17.793], [4.178, 10.647, 15.305], [5.362, 6.929, 14.227], [2.349, 7.562, 22.467], [2.676, 2.317, 20.653], [5.703, 9.599, 14.005], [7.926, 9.316, 20.654], [1.445, 9.04, 15.818], [2.35, 4.065, 22.468], [8.982, 0.524, 18.786], [9.04, 0.566, 20.941], [3.722, 0.238, 18.882], [5.47, 5.734, 18.298], [8.846, 2.768, 16.438], [3.789, 0.566, 20.942], [5.157, 0.57, 22.415], [-0.045, 5.82, 20.46], [7.926, 2.317, 20.653], [5.157, 7.569, 22.418], [5.126, 9.37, 18.404], [-0.046, 9.319, 20.458], [4.807, 9.056, 16.438], [9.166, 5.779, 16.443], [6.454, 5.814, 22.044], [5.204, 9.319, 20.46], [4.838, 1.33, 16.967], [3.52, 3.856, 18.696], [7.6, 4.064, 22.467], [9.71, 2.412, 18.194], [6.657, 4.269, 14.95], [10.442, 4.088, 14.303], [9.135, 9.674, 14.804], [8.153, 5.551, 13.178], [2.862, 4.598, 17.199], [2.453, 10.716, 16.425], [5.512, 6.469, 11.692], [4.239, 5.541, 16.693], [6.574, 0.625, 13.604], [8.246, 0.533, 14.109], [8.756, 9.438, 18.025], [1.247, 4.998, 17.359]]}, "run_times": ["melt and quench of 2 cells with the learned potential PET-MAD, 64 runs (156 atoms): 2,518 to 5,607 s each on 4 vCPUs (AMD EPYC, Intel Xeon).", "r²SCAN relaxation, 128 runs (156 atoms): 89 to 1,239 s each on 16 vCPUs (AMD EPYC, Intel Xeon).", "HSE06 single point, 3 runs (156 atoms): 444 to 1,556 s each on 16 vCPUs (AMD EPYC, Intel Xeon)."]}